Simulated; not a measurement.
{"formula": "Mg5PdAg4", "space_group": "P4/mmm", "property": "orbital make-up of the electronic states", "method": {"name": "r²SCAN, with Löwdin's projections of the states", "program": "our DFT code", "known_error": "In our tests on 61 crystals, our DFT code and VASP agreed within 0.05 eV on a centre and 1 point on a share nine times in ten, but another choice of orbitals often changes a share by 10 to 60% of itself, and typically moves a centre by 0.1 eV, or by 0.3 for an early metal's d and 0.7 for a metal's p."}, "notes": ["Our DFT code projects the states on free atoms' orbitals, made orthogonal by Löwdin's method, and our own script averages over energy, so counts and shares are approximate.", "A shell's centre is the mean energy of the middle 80% of its filled states, over all its element's atoms, and its marks are the means around their 10% and 90% points. Its count includes its share of the bonds, so a formally empty shell has one too.", "Energies are from the Fermi level, and states are counted down to −12 eV. A shell may have gaps between its marks, so its centre is a mean and needn't be a level. Weight in a distant band can pull a mark far out, and the centre too.", "Densities of states are of both spins, and are converged to about 5%, except beside narrow peaks and in dips. Those at the Fermi level are averaged over about 0.1 eV, so beside a steep edge they take in its tail."], "caution": "Some of these results are doubtful; see the notes after them.", "values": {"filled_shells": {"Pd 4d": {"electrons_per_atom": 9.7, "centre_eV": -3.11, "lower_mark_eV": -4.2, "upper_mark_eV": -2.1}, "Ag 4d": {"electrons_per_atom": 9.9, "centre_eV": -5.36, "lower_mark_eV": -6.0, "upper_mark_eV": -4.6}}, "states_at_the_fermi_level_per_eV_per_atom": 0.3, "mean_states_per_eV_per_atom_in_ranges_from_the_fermi_level": {"−1.5 to 0 eV": 0.31, "−0.3 to 0 eV": 0.31, "0 to 0.3 eV": 0.29, "0 to 1.5 eV": 0.25}, "shares_at_the_fermi_level_percent": {"Pd 4d": 5, "Ag 4d": 4, "the rest": 91}, "states_at_the_fermi_level_per_eV_per_atom_of_its_element": {"Pd 4d": 0.17, "Ag 4d": 0.028}}, "structure": {"cell": {"a": 3.237, "c": 16.768}, "sites": [["Mg", "1a", 0, 0, 0], ["Mg", "2g", 0, 0, 0.2045], ["Mg", "2g", 0, 0, 0.4095], ["Pd", "1d", 0.5, 0.5, 0.5], ["Ag", "2h", 0.5, 0.5, 0.1018], ["Ag", "2h", 0.5, 0.5, 0.3069]], "relaxed_in": "r²SCAN", "starting_structure": "a calculated one from the Alexandria database"}, "ground_state": {"method": "r²SCAN", "program": "our DFT code", "energy_above_hull_meV_per_atom": 1, "magnetic_order": "none"}, "notes_on_the_results": {"notes": ["Within 1.5 eV of the Fermi level the density of states, per eV and atom and averaged over about 0.1 eV, is highest (0.34) at −0.50 eV. Within 1.5 eV of the Fermi level it is lowest (0.23) at +1.30 eV.", "The rest of the states lies in shells that aren't named, such as most elements' outer s, or in no orbital, as between the atoms. At the Fermi level it is so large that the named shells are a poor description. Most metals' empty p shells aren't projected on, so their neighbours' counts and shares take in part of that weight."]}, "run_times": {"this_property": ["Our DFT code, r²SCAN single point with density of states (10 atoms, 363 k-points, 1,600-point k-mesh for the density of states): 18 s on 16 vCPUs (AMD EPYC)."]}}